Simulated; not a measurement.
{"material": "Fd-3m ScNi₂(100) on P6₃/mmc VP(10-10)", "family": "joints between two conductors", "design": {"substrate": "VP", "film": "ScNi2", "fit": 1}, "method": "One abrupt interface between two stoichiometric slabs in vacuum, at 0 K, with the film strained to the substrate. Indices are on the axes of each space group's standard setting. Each crystal was relaxed beforehand in r²SCAN+rVV10 in VASP. The learned potential PET-MAD ranked its faces and endings, and with D3 chose the arrangement, and but for magnetic metals and some other magnets set the film's thinning and inner displacements and each slab's far face, which DFT holds as they are. r²SCAN+rVV10 in our DFT code (PAW, 480 eV, dipole correction) relaxed up to 6 Å on each side of the interface, and the same atoms of each slab alone, for up to three pairs of endings. The values are those of the pair with the highest work of separation less the cost of its two cuts, which is the potential's less what the bare slabs gain in DFT.", "check_against_measurements": {"summary": "The works were compared with published values for 30 pairs. The 6 pairs of solid elements, whose values rest on estimated surface energies, were 0.27 J/m² off (root mean square), but the 24 of a metal on a carbide, nitride or boride, mostly measured as liquid drops and then raised by 28% (the median by which the solid metals' calculated surface energies exceed their liquids' measured surface tensions), were 1.3 J/m² too high on average, and their differences hardly beat predicting none (1.15 against 1.26 J/m²). The work functions of 41 faces, nearly all of elements, were 0.31 eV off, and 0.11 eV too low on average. Works between other compounds, and the distance, are unchecked. About a fifth of the library was added after this comparison: most of its magnets, ordered alloys and semimetals, every crystal of over 24 atoms, and those with Pr, Nd or a noble gas.", "properties": {"work of separation": {"bar": "missed, with an error in a change of 1.18 J/m², against a bar of 0.45 and 1.44 for predicting no change", "least_change_taken_as_resolved": "1.45 J/m²"}, "contact potential": {"bar": "missed, with an error in a change of 0.41 eV, against a bar of 0.30 and 0.82 for predicting no change", "least_change_taken_as_resolved": "0.45 eV"}}}, "warnings": ["Nothing tests how far the two crystals would react in time, or whether this interface could be grown. Other faces, endings or oxygen contents can give very different values."], "caution": "Some of these results are doubtful; see the notes after them.", "substrate": {"formula": "VP", "space_group": "P6_3/mmc", "lattice_lengths_A": [3.137, 3.137, 6.195], "face": "(10-10)", "cells_in_the_ending": 1, "outer_planes_before_relaxing": "P, V₂ at 0.9 Å, P at 1.8 Å, P at 2.7 Å", "on_the_relaxed_bare_face": "each element's outermost atom lies at a depth of 0.0 Å for P and 1.0 Å for V", "bare_work_function_eV": 4.89}, "film": {"formula": "ScNi2", "space_group": "Fd-3m", "lattice_lengths_A": [6.838, 6.838, 6.838], "face": "(100)", "cells_in_the_ending": 1, "outer_planes_before_relaxing": "Ni, Sc at 0.9 Å, Ni₂ at 1.7 Å, Sc at 2.6 Å (the cut goes through a plane of Ni₂, and leaves it partly filled, with Ni)", "on_the_relaxed_bare_face": "each element's outermost atom lies at a depth of 0.0 Å for Ni and 0.5 Å for Sc", "note": "The lattice lengths are the unstrained crystal's, and the bare levels the strained film's.", "bare_work_function_eV": 3.89}, "fit": "4 cells of ScNi₂(100) on 5 of VP(10-10), with [001] along [1-21-3], in 97.2 Å² and 184 atoms; the film is strained by +2.6% and +1.3% in the plane and −1.9% along its normal", "values": {"work_of_separation_J_per_m2": 3.52, "shortest_distance_across_A": 2.13, "contact_potential_eV": -1.0}, "standard_errors": {}, "definitions": {"work_of_separation_J_per_m2": "The energy to part the interface into two relaxed slabs, with the film still strained.", "shortest_distance_across_A": "The shortest distance between an atom of the substrate and one of the film.", "contact_potential_eV": "The film's work function less the substrate's, on the bare faces that join."}, "search": ["the learned potential PET-MAD, with D3's dispersion, relaxed 30 placings of 3 pairs of endings, and has a work of separation of 3.78 J/m² for this one", "VP ends, before relaxing and in one cell of its face, in P, V₂ at 0.9 Å, P at 1.8 Å, P at 2.7 Å", "ScNi₂ ends, before relaxing and in one cell of its face, in Ni, Sc at 0.9 Å, Ni₂ at 1.7 Å, Sc at 2.6 Å (the cut goes through a plane of Ni₂, and leaves it partly filled, with Ni)"], "other_endings": ["in the same DFT with ScNi₂ ending in Ni₂, Sc at 0.9 Å, Ni₂ at 1.7 Å, Sc at 2.6 Å, which ranks 0.22 J/m² behind: contact potential −0.59 eV and work of separation 3.09 J/m², with a bare work function of 4.30 eV for ScNi₂ and Ni–P nearest across (its joined cell's furthest atom, of Ni, moved 0.32 Å)", "in the same DFT with ScNi₂ ending in Sc, Ni₂ at 0.9 Å, Sc at 1.7 Å, Ni₂ at 2.6 Å, which ranks 0.27 J/m² behind: contact potential −1.53 eV and work of separation 3.06 J/m², with a bare work function of 3.36 eV for ScNi₂ and Ni–P nearest across (its joined cell's furthest atom, of Sc, moved 1.76 Å; less sure, for a rearranged joined cell)"], "bonding": "shortest distance across 2.13 Å (Ni–P, the film's atom first); contacts within 1.17 times their covalent radii and 0.7 Å of both atoms' shortest: Ni–P 12.3 per nm² at 2.13–2.48 Å, Ni–V 17.5 per nm² at 2.36–3.17 Å, Sc–P 8.2 per nm² at 2.52–2.83 Å, Sc–V 10.3 per nm² at 2.67–3.46 Å", "structure": {"cell_A": [[3.137, 6.195, 0.0], [-12.549, 6.195, 0.0], [0.0, 0.0, 38.4]], "symbols": "P V V P P V V P P V V P P V V P P V V P P V V P P V V P P V V P P V V P P V V P P V V P P V V P P V V P P V V P P V V P P V V P P V V P P V V P P V V P P V V P P V V P P V V P P V V P P V V P P V V P Ni Sc Ni Ni Sc Ni Ni Sc Ni Ni Sc Ni Ni Sc Ni Ni Sc Ni Ni Sc Ni Ni Sc Ni Ni Sc Ni Ni Sc Ni Ni Sc Ni Ni Sc Ni Ni Sc Ni Ni Sc Ni Ni Sc Ni Ni Sc Ni Ni Sc Ni Ni Sc Ni Ni Sc Ni Ni Sc Ni Ni Sc Ni Ni Sc Ni Ni Sc Ni Ni Sc Ni Ni Sc Ni Ni Sc Ni Ni Sc Ni Ni Sc Ni", "substrate_atoms": 100, "positions_from_the_learned_potential_A": [[-7.85, 7.74, 6.98], [-9.42, 6.3, 8.04], [-9.42, 9.19, 8.04], [-7.84, 10.84, 8.72], [-9.41, 7.74, 9.81], [-7.85, 6.17, 10.64], [-7.84, 9.31, 10.64], [-6.28, 10.84, 11.54], [-7.84, 7.74, 12.44], [-9.41, 6.2, 13.34], [-9.41, 9.29, 13.34], [-7.84, 10.84, 14.25], [-9.42, 7.75, 15.15], [-7.86, 6.22, 16.05], [-7.86, 9.3, 16.07], [-9.42, 4.7, 16.94], [-7.9, 7.74, 17.94], [-9.35, 6.08, 18.86], [-9.44, 9.38, 18.7], [-7.79, 10.71, 19.8], [-4.71, 7.74, 6.98], [-6.28, 6.3, 8.04], [-6.28, 9.19, 8.04], [-7.84, 4.65, 8.72], [-6.27, 7.74, 9.81], [-4.71, 6.17, 10.64], [-4.71, 9.31, 10.64], [-6.28, 4.65, 11.54], [-4.71, 7.74, 12.44], [-6.27, 6.2, 13.34], [-6.27, 9.29, 13.34], [-7.84, 4.65, 14.25], [-6.3, 7.76, 15.15], [-4.71, 6.21, 15.98], [-4.72, 9.3, 16.01], [-6.29, 4.71, 16.88], [-4.76, 7.76, 17.83], [-6.35, 6.17, 18.75], [-6.3, 9.34, 18.57], [-7.85, 4.4, 19.86], [-1.57, 7.74, 6.98], [-3.14, 6.3, 8.04], [-3.14, 9.19, 8.04], [-4.71, 4.65, 8.72], [-3.14, 7.74, 9.81], [-1.57, 6.17, 10.64], [-4.71, 3.12, 10.64], [-3.14, 4.65, 11.54], [-1.57, 7.74, 12.44], [-3.14, 6.2, 13.34], [-6.27, 3.1, 13.34], [-4.71, 4.65, 14.25], [-3.14, 7.75, 15.14], [-1.54, 6.18, 16.01], [-4.71, 3.1, 15.97], [-3.12, 4.59, 16.83], [-1.5, 7.76, 17.75], [-3.16, 6.2, 18.38], [-6.24, 3.13, 18.49], [-4.72, 4.71, 19.31], [-10.98, 7.74, 6.98], [-0.0, 0.1, 8.04], [-0.0, 2.99, 8.04], [1.57, 4.65, 8.72], [0.0, 1.55, 9.81], [-10.98, 6.17, 10.64], [1.57, 3.12, 10.64], [-9.41, 10.84, 11.54], [-10.98, 7.74, 12.44], [-12.55, 6.2, 13.34], [0.0, 3.1, 13.34], [1.57, 4.65, 14.25], [0.01, 1.54, 15.16], [-10.98, 6.22, 16.07], [-10.96, 9.27, 16.08], [-9.41, 10.88, 16.97], [-10.97, 7.73, 17.96], [-9.36, 12.32, 18.81], [-0.02, 3.13, 18.92], [1.58, 4.69, 19.92], [-1.57, 1.55, 6.98], [-0.0, 6.3, 8.04], [-3.14, 2.99, 8.04], [-1.57, 4.65, 8.72], [0.0, 7.74, 9.81], [1.57, 6.17, 10.64], [-1.57, 3.12, 10.64], [-0.0, 4.65, 11.54], [-1.57, 1.55, 12.44], [0.0, 6.2, 13.34], [-3.14, 3.1, 13.34], [-1.57, 4.65, 14.25], [0.02, 7.73, 15.14], [1.57, 6.19, 16.07], [-1.55, 3.06, 16.04], [0.01, 4.55, 16.96], [-1.52, 1.55, 17.93], [-0.01, 6.11, 18.58], [-3.12, 3.18, 18.72], [-1.59, 4.82, 19.75], [-8.92, 8.13, 31.42], [1.99, 3.98, 30.97], [-0.71, 4.42, 30.15], [0.08, 2.03, 30.14], [-9.81, 7.84, 29.25], [0.86, 3.62, 28.52], [-9.33, 10.59, 28.52], [0.42, 0.89, 27.66], [-10.13, 9.05, 26.82], [1.64, 5.15, 26.82], [-0.32, 3.23, 25.99], [-8.57, 8.3, 25.11], [-10.87, 7.46, 25.21], [1.98, 4.32, 24.08], [-0.75, 4.25, 23.61], [0.21, 2.13, 23.61], [-9.83, 7.93, 22.69], [0.9, 3.38, 21.65], [-9.33, 10.46, 21.38], [-0.18, 0.82, 21.6], [-2.06, 1.36, 20.14], [-2.64, 5.03, 31.42], [-4.29, 7.08, 30.97], [-6.99, 7.52, 30.15], [-6.2, 5.13, 30.14], [-3.54, 4.74, 29.25], [-5.41, 6.71, 28.52], [-3.06, 7.49, 28.52], [-5.85, 3.99, 27.66], [-3.86, 5.95, 26.82], [-4.64, 8.25, 26.82], [-6.6, 6.33, 25.99], [-2.24, 5.18, 25.28], [-4.7, 4.43, 25.28], [-4.37, 7.21, 24.36], [-7.11, 7.45, 23.34], [-6.26, 5.2, 23.58], [-3.31, 4.72, 23.09], [-5.46, 6.59, 21.76], [-3.31, 7.5, 22.17], [-5.8, 3.94, 21.44], [-4.64, 8.17, 20.13], [2.06, 6.58, 31.42], [-2.72, 2.43, 30.97], [-5.42, 2.87, 30.15], [-1.49, 6.68, 30.14], [1.17, 6.29, 29.25], [-3.84, 2.07, 28.52], [-1.49, 2.85, 28.52], [-1.14, 5.54, 27.66], [-2.29, 1.3, 26.82], [-3.07, 3.61, 26.82], [-1.89, 7.88, 25.99], [-0.64, 0.51, 25.2], [0.07, 5.88, 25.18], [-2.47, 2.01, 24.15], [-5.33, 2.84, 23.64], [-1.55, 6.74, 23.58], [-0.07, 5.72, 21.78], [-3.57, 2.26, 21.96], [-1.54, 3.36, 21.42], [-1.81, 7.5, 20.28], [-3.4, 5.4, 20.82], [-4.21, 9.68, 31.42], [-8.99, 5.53, 30.97], [-11.69, 5.97, 30.15], [-7.76, 9.77, 30.14], [-5.11, 9.39, 29.25], [-10.12, 5.16, 28.52], [-7.76, 5.94, 28.52], [-7.42, 8.64, 27.66], [-8.56, 4.4, 26.82], [-9.34, 6.7, 26.82], [-8.17, 10.97, 25.99], [-7.02, 3.61, 25.15], [-6.25, 9.05, 25.07], [-8.92, 5.52, 24.23], [-11.59, 5.88, 23.58], [-7.82, 9.81, 23.3], [-5.4, 9.35, 22.38], [-10.25, 5.49, 21.62], [-7.8, 5.71, 21.64], [-7.66, 8.08, 20.67], [-10.63, 7.75, 20.21]], "relaxed_positions_A": [[-7.85, 7.74, 6.98], [-9.42, 6.3, 8.04], [-9.42, 9.19, 8.04], [-7.84, 10.84, 8.72], [-9.41, 7.74, 9.81], [-7.85, 6.17, 10.64], [-7.84, 9.31, 10.64], [-6.28, 10.84, 11.54], [-7.84, 7.74, 12.44], [-9.41, 6.2, 13.34], [-9.41, 9.29, 13.34], [-7.84, 10.84, 14.25], [-9.42, 7.74, 15.16], [-7.86, 6.22, 16.08], [-7.86, 9.29, 16.08], [-9.42, 4.68, 16.96], [-7.89, 7.75, 17.95], [-9.36, 6.12, 18.88], [-9.45, 9.36, 18.74], [-7.83, 10.75, 19.81], [-4.71, 7.74, 6.98], [-6.28, 6.3, 8.04], [-6.28, 9.19, 8.04], [-7.84, 4.65, 8.72], [-6.27, 7.74, 9.81], [-4.71, 6.17, 10.64], [-4.71, 9.31, 10.64], [-6.28, 4.65, 11.54], [-4.71, 7.74, 12.44], [-6.27, 6.2, 13.34], [-6.27, 9.29, 13.34], [-7.84, 4.65, 14.25], [-6.29, 7.75, 15.15], [-4.71, 6.21, 16.0], [-4.73, 9.3, 16.03], [-6.29, 4.69, 16.9], [-4.77, 7.76, 17.84], [-6.33, 6.18, 18.78], [-6.3, 9.35, 18.64], [-7.87, 4.47, 19.9], [-1.57, 7.74, 6.98], [-3.14, 6.3, 8.04], [-3.14, 9.19, 8.04], [-4.71, 4.65, 8.72], [-3.14, 7.74, 9.81], [-1.57, 6.17, 10.64], [-4.71, 3.12, 10.64], [-3.14, 4.65, 11.54], [-1.57, 7.74, 12.44], [-3.14, 6.2, 13.34], [-6.27, 3.1, 13.34], [-4.71, 4.65, 14.25], [-3.14, 7.75, 15.14], [-1.54, 6.19, 16.02], [-4.7, 3.1, 16.01], [-3.12, 4.62, 16.86], [-1.51, 7.76, 17.79], [-3.16, 6.22, 18.45], [-6.25, 3.13, 18.54], [-4.72, 4.7, 19.38], [-10.98, 7.74, 6.98], [-0.0, 0.1, 8.04], [-0.0, 2.99, 8.04], [1.57, 4.65, 8.72], [0.0, 1.55, 9.81], [-10.98, 6.17, 10.64], [1.57, 3.12, 10.64], [-9.41, 10.84, 11.54], [-10.98, 7.74, 12.44], [-12.55, 6.2, 13.34], [0.0, 3.1, 13.34], [1.57, 4.65, 14.25], [0.01, 1.55, 15.16], [-10.99, 6.22, 16.09], [-10.96, 9.27, 16.09], [-9.41, 10.86, 16.99], [-10.98, 7.73, 17.97], [-9.39, 12.34, 18.81], [-0.0, 3.11, 19.0], [1.58, 4.7, 19.94], [-1.57, 1.55, 6.98], [-0.0, 6.3, 8.04], [-3.14, 2.99, 8.04], [-1.57, 4.65, 8.72], [0.0, 7.74, 9.81], [1.57, 6.17, 10.64], [-1.57, 3.12, 10.64], [-0.0, 4.65, 11.54], [-1.57, 1.55, 12.44], [0.0, 6.2, 13.34], [-3.14, 3.1, 13.34], [-1.57, 4.65, 14.25], [0.02, 7.74, 15.14], [1.58, 6.2, 16.09], [-1.56, 3.07, 16.05], [0.01, 4.57, 16.97], [-1.53, 1.57, 17.92], [-0.0, 6.12, 18.59], [-3.12, 3.2, 18.77], [-1.57, 4.83, 19.77], [-8.91, 8.1, 31.48], [1.99, 3.95, 31.03], [-0.71, 4.39, 30.22], [0.08, 2.0, 30.21], [-9.81, 7.81, 29.31], [0.87, 3.58, 28.58], [-9.33, 10.56, 28.58], [0.43, 0.86, 27.72], [-10.13, 9.01, 26.88], [1.64, 5.12, 26.88], [-0.32, 3.2, 26.05], [-8.57, 8.26, 25.18], [-10.88, 7.43, 25.26], [1.98, 4.28, 24.15], [-0.73, 4.23, 23.66], [0.2, 2.11, 23.66], [-9.82, 7.86, 22.77], [0.93, 3.37, 21.69], [-9.34, 10.43, 21.43], [-0.17, 0.84, 21.6], [-2.06, 1.34, 20.15], [-2.64, 5.0, 31.48], [-4.28, 7.05, 31.03], [-6.98, 7.49, 30.22], [-6.19, 5.09, 30.21], [-3.54, 4.71, 29.31], [-5.41, 6.68, 28.58], [-3.05, 7.46, 28.58], [-5.85, 3.96, 27.72], [-3.85, 5.92, 26.88], [-4.63, 8.22, 26.88], [-6.59, 6.29, 26.05], [-2.23, 5.15, 25.34], [-4.69, 4.38, 25.33], [-4.38, 7.2, 24.4], [-7.1, 7.43, 23.42], [-6.23, 5.2, 23.65], [-3.3, 4.7, 23.16], [-5.47, 6.6, 21.79], [-3.32, 7.5, 22.2], [-5.83, 3.97, 21.52], [-4.62, 8.2, 20.16], [2.07, 6.55, 31.48], [-2.72, 2.4, 31.03], [-5.41, 2.84, 30.22], [-1.48, 6.64, 30.21], [1.17, 6.26, 29.31], [-3.84, 2.03, 28.58], [-1.48, 2.81, 28.58], [-1.14, 5.51, 27.72], [-2.28, 1.27, 26.88], [-3.06, 3.57, 26.88], [-1.89, 7.84, 26.05], [-0.63, 0.48, 25.25], [0.08, 5.85, 25.24], [-2.48, 1.99, 24.24], [-5.33, 2.81, 23.67], [-1.56, 6.72, 23.62], [-0.08, 5.7, 21.84], [-3.49, 2.23, 22.01], [-1.52, 3.36, 21.43], [-1.79, 7.52, 20.34], [-3.37, 5.37, 20.88], [-4.21, 9.65, 31.48], [-8.99, 5.5, 31.03], [-11.69, 5.94, 30.22], [-7.76, 9.74, 30.21], [-5.1, 9.36, 29.31], [-10.11, 5.13, 28.58], [-7.76, 5.91, 28.58], [-7.41, 8.6, 27.72], [-8.56, 4.37, 26.88], [-9.34, 6.67, 26.88], [-8.16, 10.94, 26.05], [-7.02, 3.59, 25.19], [-6.26, 9.02, 25.15], [-8.91, 5.47, 24.31], [-11.61, 5.85, 23.6], [-7.83, 9.78, 23.37], [-5.42, 9.33, 22.43], [-10.24, 5.39, 21.68], [-7.83, 5.72, 21.74], [-7.66, 8.08, 20.72], [-10.59, 7.72, 20.25]], "largest_force_eV_per_A": 0.027}, "notes_on_the_results": {"warnings": ["The joined cell has rearranged, moving an atom of Ni in ScNi₂ by 2.5 Å, and another search could end elsewhere.", "Alone, the slab of ScNi₂ has rearranged, moving an atom of Ni by 2.3 Å. Its bare levels are that slab's, and the work is measured against it."]}, "run_times": ["structure search with the learned potential PET-MAD and D3 (184 atoms): 489 s on 16 vCPUs (AMD EPYC).", "r²SCAN+rVV10 relaxation of a slab in our DFT code, 7 runs (84 to 184 atoms): 95 to 611 s each on 16 vCPUs (AMD EPYC, Intel Xeon).", "r²SCAN+rVV10 single point of a slab in our DFT code, 7 runs (84 to 184 atoms): 63 to 574 s each on 16 vCPUs (AMD EPYC, Intel Xeon)."]}